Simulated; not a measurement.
{"formula": "Sr3CaBi2O9", "space_group": "P-1", "property": "relaxed structure and formation energy", "method": {"name": "r²SCAN", "program": "dft", "known_error": "On oxides and halides in our tests, it missed measured formation enthalpies by 0.07 eV per atom and volumes by 1% on average. Its competing phases and elements may have used any of our builds. Put on one zero, their energies agreed within 0.13 meV per atom in nine of ten, but about one magnetic run in fifty ended in another state."}, "notes": ["The values with spin–orbit coupling rest on a further run, with no atom moved. All the others leave it out. In our tests on four compounds of Pb, formation energies lay 0.12 eV per atom below measured enthalpies on average without the coupling, and 0.03 below with it.", "The hull is built from a list of measured and predicted phases of these elements, in the same method. Most of those were relaxed by a learned potential and then loosely by DFT, which in a few left the potential's cell as it was.", "Without spin–orbit coupling, which lowers free atoms of Tl, Pb, Bi and Po, the cohesive energy is too high.", "A label such as Sr1 counts that element's sites, in the structure's order.", "The formation energy is relative to fcc Sr (ferromagnetic in r²SCAN, unlike the real metal; the moments lower that metal by about 8 meV per Sr atom), fcc Ca, rhombohedral Bi and O₂ molecules.", "Our list of phases has no other structure of this formula, so none was compared.", "The gap in r²SCAN is typically 20 to 30% too narrow, by our tests."], "values": {"formation_energy_eV_per_atom": -2.238, "energy_above_hull_meV_per_atom": 0, "cohesive_energy_eV_per_atom": 4.74, "band_gap_eV": 1.43, "gap_is_direct": false, "least_direct_gap_eV": 1.47, "density_g_per_cm3": 6.44, "volume_Å3_per_atom": 14.87, "magnetic_order": "none", "formation_energy_with_spin_orbit_eV_per_atom": -2.177, "band_gap_with_spin_orbit_eV": 1.46, "least_direct_gap_with_spin_orbit_eV": 1.51, "dimensions_of_bonding": 3, "is_polar": false, "nearest_neighbours_Å": {"Bi–O": 2.03, "Ca–O": 2.24, "Sr–O": 2.46}, "neighbours": {"Sr1": "11 O at 2.53 to 3.38 Å [1 more O at 3.62 Å]", "Sr2": "9 O at 2.52 to 3.36 Å [2 more O at 3.49 to 3.54 Å]", "Sr3": "7 O at 2.46 to 2.89 Å [2 more O at 3.27 to 3.30 Å]", "Ca": "6 O at 2.24 to 2.30 Å [CaO₆ octahedron, angles 84 to 101°]", "Bi1, Bi2 and Bi3": "6 O at 2.03 to 2.25 Å [BiO₆ octahedron, angles 83 to 95°]", "O1 and O5": "1 Bi at 2.06 to 2.08 Å, 1 Ca at 2.30 Å and 4 Sr (2 at 2.56 to 2.70 and 2 at 3.15 to 3.35 Å)", "O2, O4 and O7": "2 Bi at 2.12 to 2.25 Å (146 to 150° apart) and 2 Sr at 2.52 to 2.73 Å", "O3": "1 Bi at 2.06 Å, 1 Ca at 2.28 Å and 3 Sr (1 at 2.50, 1 at 2.89 and 1 at 2.90 Å)", "O6": "1 Bi at 2.05 Å, 1 Ca at 2.28 Å and 3 Sr (1 at 2.53, 1 at 2.68 and 1 at 3.10 Å)", "O8": "1 Bi at 2.03 Å, 1 Ca at 2.29 Å and 3 Sr (1 at 2.46, 1 at 2.86 and 1 at 3.36 Å)", "O9": "1 Bi at 2.05 Å, 1 Ca at 2.24 Å and 2 Sr at 2.56 Å"}, "shortest_distances_of_other_pairs_Å": {"Sr–Bi": 3.42, "Sr–Ca": 3.49, "Sr–Sr": 3.9}, "lowest_mixture_of_other_formulas": [{"formula": "Sr4Bi2O9", "space_group": "P2_1/c", "share_of_atoms": 0.5, "formation_energy_eV_per_atom": -2.206, "structure_is_by_analogy": true}, {"formula": "Sr2Bi2O7", "space_group": "Imma", "share_of_atoms": 0.367, "formation_energy_eV_per_atom": -1.875, "structure_is_by_analogy": true}, {"formula": "CaO", "space_group": "Fm-3m", "share_of_atoms": 0.133, "formation_energy_eV_per_atom": -3.219, "structure_is_from": "the Materials Project"}], "energy_above_that_mixture_meV_per_atom": -19}, "structure": {"cell": {"a": 5.972, "b": 8.351, "c": 10.296, "alpha": 113.63, "beta": 106.68, "gamma": 90.54}, "sites": [["Sr", "2i", 0.1364, 0.4184, 0.3339], ["Sr", "2i", 0.1888, 0.9183, 0.3492], ["Sr", "2i", 0.4712, 0.2716, 0.0147], ["Ca", "2i", 0.3392, 0.3289, 0.6668], ["Bi", "1a", 0, 0, 0], ["Bi", "1c", 0, 0.5, 0], ["Bi", "2i", 0.3388, 0.8408, 0.6713], ["O", "2i", 0.0092, 0.815, 0.5199], ["O", "2i", 0.0084, 0.7924, 0.0692], ["O", "2i", 0.2078, 0.4716, 0.8659], ["O", "2i", 0.1984, 0.8675, 0.8569], ["O", "2i", 0.2847, 0.5755, 0.6197], ["O", "2i", 0.2879, 0.5397, 0.1805], ["O", "2i", 0.308, 0.1535, 0.1761], ["O", "2i", 0.4022, 0.1072, 0.7453], ["O", "2i", 0.498, 0.8077, 0.512]], "relaxed_in": "r²SCAN", "before_relaxation": {"source": "a guess, made by putting other elements into another crystal's structure, and relaxing or resizing it with learned potentials", "space_group": "P-1", "cell": {"a": 5.974, "b": 8.356, "c": 10.266, "alpha": 113.52, "beta": 106.3, "gamma": 91.28}, "sites": [["Sr", "2i", 0.1373, 0.4206, 0.3333], ["Sr", "2i", 0.1914, 0.9195, 0.3488], ["Sr", "2i", 0.4734, 0.2716, 0.0158], ["Ca", "2i", 0.3375, 0.3286, 0.6653], ["Bi", "1a", 0, 0, 0], ["Bi", "1c", 0, 0.5, 0], ["Bi", "2i", 0.3367, 0.8416, 0.6716], ["O", "2i", 0.004, 0.8171, 0.5255], ["O", "2i", 0.0066, 0.793, 0.0695], ["O", "2i", 0.1949, 0.4726, 0.8584], ["O", "2i", 0.204, 0.8695, 0.8604], ["O", "2i", 0.2839, 0.5758, 0.6199], ["O", "2i", 0.2952, 0.5374, 0.1751], ["O", "2i", 0.3062, 0.1536, 0.1787], ["O", "2i", 0.4065, 0.1083, 0.7465], ["O", "2i", 0.4888, 0.8056, 0.5078]]}}, "notes_on_the_results": {"notes": ["DFT reaches this structure both by itself and after a learned potential has taken the relaxation's first steps. No distortion of lower symmetry was looked for, except any that an order of spins or orbitals brings, so the crystal may be unstable against one.", "Through its 11 O, Sr1 shares faces with 4 Sr, 3 Ca and 3 Bi, edges with 2 Sr and 2 Bi, and corners with 7 Sr. Through its 9 O, Sr2 shares faces with 2 Sr, 1 Ca and 1 Bi, edges with 3 Sr, 2 Ca and 4 Bi, and corners with 9 Sr. Through its 7 O, Sr3 shares a face with 1 Bi, edges with 4 Sr, 2 Ca and 2 Bi, and corners with 4 Sr and 3 Bi. Through its 6 O, Ca shares faces with 4 Sr, edges with 4 Sr, and corners with 6 Bi. Through its 6 O, Bi1 shares edges with 6 Sr, and corners with 2 Sr and 6 Bi (Bi–O–Bi 146 to 150°). Through its 6 O, Bi2 shares faces with 2 Sr, edges with 4 Sr, and corners with 2 Sr, 4 Ca and 2 Bi (Bi–O–Bi 146°). Through its 6 O, Bi3 shares faces with 4 Sr, edges with 3 Sr, and corners with 1 Sr, 4 Ca and 2 Bi (Bi–O–Bi 148 to 150°).", "The relaxed crystal is itself among the listed phases, one built by analogy with a form of Ba₃CaBi₂O₉.", "No moments survive from a start with parallel spins.", "The band gap is indirect, from the zone-boundary point k = (0, 0, 0.5) to Γ. The least direct gap lies at Γ. Here k is in the reciprocal axes of the conventional cell."]}, "run_times": {"relaxation_and_ground_state": ["The learned potential PET-MAD, first guess at the structure, which DFT may not use (30 atoms): 12 s on 4 vCPUs (AMD EPYC).", "r²SCAN single point, 3 runs (30 atoms): from 17 s (36 k-points, spin-polarised) to 22 s (112 k-points) on 16 vCPUs (AMD EPYC), summing to 57 s.", "r²SCAN single point (30 atoms, 16 k-points): 22 s on 4 vCPUs (AMD EPYC).", "r²SCAN relaxation, 2 runs (30 atoms): 12 s (16 k-points, 5 steps) and 23 s (36 k-points, 7 steps) on 16 vCPUs (AMD EPYC).", "r²SCAN single point with band energies, 2 runs (30 atoms, 36 k-points): 19 s (bands at 21 k-points) and 33 s (bands at 68 k-points) on 16 vCPUs (AMD EPYC).", "r²SCAN+SOC single point with band energies (30 atoms, 16 k-points, bands at 11 k-points): 27 s on 16 vCPUs (AMD EPYC).", "Together these used 48 vCPU-minutes."]}}